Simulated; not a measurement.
{"material": "amorphous Ti₀.₉Lu₀.₁O₁.₉₅ on monolayer MoSe₂", "family": "amorphous insulators on monolayer channels", "design": {"channel": "MoSe2", "host": "Ti", "guest": "Lu", "share": 0.1, "nitrogen": 0}, "what": "one periodic stack of amorphous Ti₀.₉Lu₀.₁O₁.₉₅ and monolayer MoSe₂, with two interfaces", "formula": "Lu4Mo12Ti37H8O84Se24", "method": "A stack is periodic, with one perfect trigonal prismatic sheet of 12 formula units between the two faces of a film of the insulator. The film was melted and quenched alone by the learned potential PET-MAD, with every mass set to 25 u, and four hydrogens on each face, which extra anions balance (two H₂O in an oxide). Restraints kept it within 21 Å, the anions apart, and each hydrogen on an anion near its face. That potential, with D3's dispersion, laid the sheet on the film and set the stack's height. Then r²SCAN+rVV10 relaxed its atoms for up to about eight steps at Γ, and r²SCAN at one other k-point lined up the sheet and the film's middle by the potentials at their atoms. The insulator's edges are medians over 6 cells of the glass alone, which PET-MAD quenched and r²SCAN relaxed. They are from PBE0 with 1/ε∞ of exact exchange, in one snapshot of PET-MAD's zero-point and 300 K vibrations. The sheet is cut from the 2H crystal, as r²SCAN+rVV10 relaxes that. Its edges are the free sheet's in HSE06, each moved as spin–orbit coupling moves r²SCAN's. The code is our DFT code, but for the crystal, the spin–orbit shifts and the glass's ε∞, which are VASP's.", "check_against_measurements": {"summary": "This method failed its check, against 20 barriers for holes by photoemission on MoS₂ and WS₂ of one or more layers. A change of insulator was 1.31 eV off (root mean square), where 0.5 was allowed and predicting no change gives 1.28. The values were 1.0 eV off, and the worst, one each of TiO₂ and ZnO, 2.5 eV. Three changes of channel on silica were 0.95 eV off, against 0.57. Six conduction edges by internal photoemission were from 0.4 eV too low to 1.4 eV too high. These figures are from before hydrogen was tethered to the anions in the melt. The channel's gap, which the barrier for electrons subtracts, is unchecked, as are the density, the permittivity and the bonds.", "properties": {}}, "caveats": ["The barriers rest on the dipoles of the film's faces, which the potential and the assumed amount of hydrogen set, and the standard errors leave that out. The potential feels no long-range field, and nothing keeps a film unpolarised. So a stack's barriers are for the film's middle, between faces whose own can differ by 2 eV. An insulator that is grown on a sheet may meet it quite differently, and its screening of the sheet's gap isn't included.", "A stack has a gap if r²SCAN gives it over 0.3 eV at its one k-point. The others are averaged in, and the mean is unsound if they are the majority.", "By our own rule, a cell is partly crystallised if its cations' strongest Bragg peak is over half a perfect crystal's. Glassy ones have 0.15 to 0.4 of it, and some lie between.", "The hybrid's gaps of these glasses can miss those of real films by about 2 eV either way. Silica's is 9.9 eV against a measured 8.9 (Afanas'ev and Stesmans, 2000).", "The quick quench leaves defects in some films, such as molecules of water, or silicon with under four anions."], "this_stack": {"electron_barrier_ev": 0.224, "hole_barrier_ev": 2.71, "r2scan_gap_at_one_k_point_ev": 1.424}, "mean_of_all_stacks": {"electron_barrier_ev": 0.2, "hole_barrier_ev": 2.732, "percent_with_a_gap": 100.0}, "partly_crystallised": false, "strongest_bragg_peak_of_the_cations": 0.196, "closest_pair_across_without_hydrogen": {"atoms": "Se–O", "angstrom": 2.9}, "hydrogens_on_no_anion": 0, "oxygens_with_two_or_more_hydrogens": 0, "quench_ps": 15.3, "structure_from_learned_potential": {"lattice_angstrom": [[11.46, 0.0, 0.0], [-5.73, 9.924, 0.0], [0.0, 0.0, 23.455]], "sites_fractional": [["Mo", 0.1537, 0.6715, 0.0692], ["Se", 0.8171, 0.3349, 0.0004], ["Se", 0.819, 0.3372, 0.1407], ["Mo", 0.3194, 0.0041, 0.0693], ["Se", 0.986, 0.6737, 0.0006], ["Se", 0.9869, 0.6711, 0.1396], ["Mo", 0.1536, 0.1714, 0.0692], ["Se", 0.8201, 0.8373, 0.9983], ["Se", 0.8176, 0.8391, 0.1385], ["Mo", 0.3195, 0.5036, 0.069], ["Se", 0.987, 0.1721, 0.9985], ["Se", 0.9854, 0.1697, 0.1393], ["Mo", 0.4863, 0.8372, 0.0687], ["Se", 0.1518, 0.5039, 0.9988], ["Se", 0.1531, 0.5042, 0.1398], ["Mo", 0.4846, 0.3362, 0.0686], ["Se", 0.1531, 0.0044, 0.9986], ["Se", 0.1538, 0.0056, 0.1404], ["Mo", 0.652, 0.6699, 0.0686], ["Se", 0.3192, 0.3375, 0.9979], ["Se", 0.3195, 0.338, 0.1399], ["Mo", 0.8192, 0.005, 0.0683], ["Se", 0.486, 0.6702, 0.9981], ["Se", 0.4862, 0.6703, 0.1394], ["Mo", 0.6515, 0.1692, 0.0702], ["Se", 0.3196, 0.8375, 0.9982], ["Se", 0.3201, 0.8373, 0.1396], ["Mo", 0.8184, 0.5032, 0.0697], ["Se", 0.4863, 0.1699, 0.9988], ["Se", 0.4849, 0.1709, 0.1401], ["Mo", 0.987, 0.8398, 0.07], ["Se", 0.653, 0.5031, 0.9983], ["Se", 0.6497, 0.502, 0.1386], ["Mo", 0.9855, 0.3369, 0.0698], ["Se", 0.6519, 0.0045, 0.9981], ["Se", 0.6527, 0.0027, 0.1397], ["O", 0.4023, 0.7595, 0.8463], ["Ti", 0.0225, 0.181, 0.4472], ["Ti", 0.7857, 0.932, 0.5093], ["O", 0.0923, 0.3143, 0.5031], ["O", 0.8512, 0.5641, 0.3898], ["Ti", 0.1824, 0.7735, 0.4818], ["O", 0.3125, 0.8105, 0.5396], ["O", 0.35, 0.1806, 0.7052], ["O", 0.3402, 0.914, 0.4453], ["O", 0.851, 0.6496, 0.5006], ["Ti", 0.47, 0.4227, 0.463], ["O", 0.1215, 0.9461, 0.7274], ["O", 0.1422, 0.5429, 0.3516], ["O", 0.4448, 0.5168, 0.5197], ["O", 0.2935, 0.9475, 0.6425], ["O", 0.0521, 0.9894, 0.2953], ["O", 0.419, 0.6369, 0.689], ["O", 0.5062, 0.5917, 0.8099], ["Ti", 0.1848, 0.1358, 0.7406], ["O", 0.4042, 0.7442, 0.3952], ["O", 0.6268, 0.5293, 0.4281], ["O", 0.7766, 0.4667, 0.5937], ["Ti", 0.795, 0.1408, 0.3737], ["O", 0.081, 0.2913, 0.2717], ["Ti", 0.794, 0.5903, 0.3044], ["O", 0.7215, 0.7938, 0.4461], ["Ti", 0.771, 0.1115, 0.6318], ["O", 0.9957, 0.0432, 0.5041], ["O", 0.6359, 0.4419, 0.3136], ["Ti", 0.0814, 0.8916, 0.3515], ["O", 0.1283, 0.1916, 0.3888], ["Ti", 0.1429, 0.0472, 0.5382], ["Ti", 0.3159, 0.5735, 0.3687], ["O", 0.0892, 0.4877, 0.6754], ["O", 0.5531, 0.3358, 0.5033], ["O", 0.9914, 0.089, 0.7562], ["Lu", 0.7757, 0.9366, 0.762], ["O", 0.883, 0.7345, 0.6496], ["O", 0.0862, 0.6464, 0.8155], ["O", 0.9236, 0.5023, 0.903], ["O", 0.3872, 0.5533, 0.3068], ["Ti", 0.5356, 0.8227, 0.6704], ["O", 0.1864, 0.2031, 0.5782], ["O", 0.5301, 0.1593, 0.8462], ["O", 0.0435, 0.6833, 0.602], ["O", 0.3586, 0.4538, 0.4091], ["Ti", 0.4492, 0.5833, 0.5894], ["O", 0.5489, 0.1107, 0.4135], ["O", 0.6005, 0.245, 0.7244], ["Lu", 0.6712, 0.3428, 0.4085], ["O", 0.2666, 0.4586, 0.6119], ["O", 0.7524, 0.0241, 0.5635], ["Ti", 0.9729, 0.4028, 0.4873], ["O", 0.5514, 0.9871, 0.6421], ["Ti", 0.7229, 0.6857, 0.6765], ["O", 0.7902, 0.3429, 0.4882], ["O", 0.7086, 0.0045, 0.8348], ["Ti", 0.9802, 0.2292, 0.7218], ["O", 0.5931, 0.5924, 0.6197], ["O", 0.5395, 0.0968, 0.5405], ["O", 0.9768, 0.3486, 0.7705], ["O", 0.4517, 0.2807, 0.4017], ["O", 0.9491, 0.2879, 0.4195], ["Ti", 0.9306, 0.7575, 0.5662], ["O", 0.8502, 0.5054, 0.7866], ["Ti", 0.6389, 0.2819, 0.5526], ["O", 0.6497, 0.9531, 0.3701], ["O", 0.5413, 0.8498, 0.7521], ["Ti", 0.3717, 0.092, 0.4238], ["Ti", 0.4879, 0.9206, 0.5545], ["O", 0.8873, 0.0711, 0.3335], ["O", 0.9957, 0.8021, 0.8295], ["O", 0.836, 0.0489, 0.4408], ["Ti", 0.9066, 0.6087, 0.8484], ["Ti", 0.0839, 0.1582, 0.3128], ["Ti", 0.5036, 0.9168, 0.4213], ["O", 0.2362, 0.5548, 0.7671], ["O", 0.7451, 0.735, 0.755], ["O", 0.5314, 0.374, 0.8027], ["Lu", 0.4365, 0.4042, 0.3306], ["O", 0.7041, 0.853, 0.6704], ["Ti", 0.1133, 0.3096, 0.5836], ["Ti", 0.4138, 0.6729, 0.7885], ["O", 0.0164, 0.736, 0.3081], ["Ti", 0.9453, 0.5009, 0.617], ["O", 0.2814, 0.923, 0.8391], ["Ti", 0.1321, 0.8238, 0.789], ["O", 0.0675, 0.9314, 0.6022], ["O", 0.758, 0.2497, 0.6149], ["O", 0.4203, 0.0155, 0.7462], ["O", 0.7922, 0.1077, 0.7124], ["O", 0.5723, 0.8985, 0.4884], ["O", 0.1026, 0.7185, 0.7168], ["Ti", 0.0106, 0.5229, 0.7522], ["O", 0.1803, 0.3048, 0.7134], ["Ti", 0.1178, 0.843, 0.6611], ["O", 0.262, 0.0226, 0.3629], ["O", 0.4925, 0.7633, 0.5914], ["Ti", 0.0313, 0.6128, 0.3589], ["O", 0.9462, 0.8708, 0.4017], ["Ti", 0.8035, 0.6791, 0.434], ["O", 0.7595, 0.2621, 0.3471], ["O", 0.9718, 0.2085, 0.636], ["O", 0.8995, 0.4973, 0.2937], ["Ti", 0.6828, 0.3816, 0.674], ["O", 0.6558, 0.5091, 0.71], ["O", 0.0775, 0.5791, 0.4701], ["Lu", 0.499, 0.9628, 0.8195], ["Ti", 0.2388, 0.4868, 0.6965], ["O", 0.7997, 0.6631, 0.2351], ["Ti", 0.6435, 0.5614, 0.7952], ["O", 0.1175, 0.7675, 0.402], ["O", 0.7413, 0.6008, 0.8595], ["O", 0.813, 0.8223, 0.555], ["O", 0.2802, 0.2268, 0.2915], ["O", 0.8703, 0.4586, 0.6898], ["O", 0.2678, 0.1614, 0.8055], ["O", 0.7467, 0.7269, 0.3412], ["Ti", 0.7819, 0.8814, 0.3752], ["Ti", 0.4497, 0.207, 0.7824], ["O", 0.0898, 0.8489, 0.5108], ["O", 0.5399, 0.2572, 0.6223], ["Ti", 0.4444, 0.0912, 0.6752], ["O", 0.0053, 0.4156, 0.5667], ["O", 0.2792, 0.1088, 0.4861], ["H", 0.0881, 0.3738, 0.2861], ["H", 0.8471, 0.4012, 0.3044], ["H", 0.2906, 0.1505, 0.3027], ["H", 0.8773, 0.7525, 0.2325], ["H", 0.2549, 0.9324, 0.8771], ["H", 0.7708, 0.072, 0.8606], ["H", 0.6004, 0.2409, 0.8631], ["H", 0.9948, 0.4831, 0.8954]]}, "structure_after_r2scan": {"lattice_angstrom": [[11.46, 0.0, 0.0], [-5.73, 9.924, 0.0], [0.0, 0.0, 23.455]], "sites_fractional": [["Mo", 0.0819, 0.634, 0.0549], ["Se", 0.7446, 0.2987, 0.9852], ["Se", 0.7472, 0.3014, 0.1264], ["Mo", 0.2468, 0.9676, 0.0557], ["Se", 0.9155, 0.6372, 0.9856], ["Se", 0.9156, 0.6348, 0.1253], ["Mo", 0.0809, 0.1349, 0.0553], ["Se", 0.7473, 0.801, 0.984], ["Se", 0.7477, 0.8031, 0.1255], ["Mo", 0.2486, 0.4676, 0.0562], ["Se", 0.9144, 0.1354, 0.9838], ["Se", 0.9135, 0.1343, 0.1259], ["Mo", 0.4146, 0.8005, 0.055], ["Se", 0.0834, 0.4671, 0.9852], ["Se", 0.0806, 0.4675, 0.1265], ["Mo", 0.4138, 0.3011, 0.0557], ["Se", 0.0815, 0.969, 0.9843], ["Se", 0.0807, 0.9685, 0.1266], ["Mo", 0.5811, 0.6341, 0.0553], ["Se", 0.2481, 0.3017, 0.9846], ["Se", 0.2473, 0.3004, 0.1269], ["Mo", 0.7473, 0.9684, 0.0545], ["Se", 0.4143, 0.633, 0.9845], ["Se", 0.4153, 0.635, 0.1266], ["Mo", 0.5794, 0.1336, 0.056], ["Se", 0.2478, 0.8013, 0.9844], ["Se", 0.2479, 0.8004, 0.126], ["Mo", 0.7468, 0.4675, 0.0551], ["Se", 0.4131, 0.1343, 0.985], ["Se", 0.4131, 0.1341, 0.1269], ["Mo", 0.9148, 0.8031, 0.0553], ["Se", 0.5797, 0.4669, 0.9843], ["Se", 0.5807, 0.4673, 0.1264], ["Mo", 0.9138, 0.3012, 0.0553], ["Se", 0.5796, 0.9684, 0.9838], ["Se", 0.5808, 0.9669, 0.126], ["O", 0.4364, 0.7685, 0.8547], ["Ti", 0.0461, 0.1948, 0.4506], ["Ti", 0.8114, 0.9463, 0.5126], ["O", 0.1132, 0.3267, 0.5075], ["O", 0.8729, 0.5767, 0.3947], ["Ti", 0.203, 0.7855, 0.4843], ["O", 0.3324, 0.8225, 0.5428], ["O", 0.3688, 0.1895, 0.7101], ["O", 0.36, 0.9281, 0.4485], ["O", 0.8746, 0.6596, 0.5053], ["Ti", 0.492, 0.4383, 0.4688], ["O", 0.1421, 0.9556, 0.7352], ["O", 0.1598, 0.5562, 0.3569], ["O", 0.459, 0.5253, 0.526], ["O", 0.3139, 0.9551, 0.651], ["O", 0.0742, 0.0022, 0.2982], ["O", 0.4395, 0.6482, 0.6882], ["O", 0.5411, 0.6045, 0.8091], ["Ti", 0.2085, 0.1493, 0.7473], ["O", 0.4257, 0.7602, 0.3965], ["O", 0.6498, 0.5461, 0.4344], ["O", 0.7958, 0.4753, 0.5982], ["Ti", 0.8215, 0.1567, 0.3768], ["O", 0.0948, 0.2874, 0.2653], ["Ti", 0.8094, 0.6045, 0.305], ["O", 0.7455, 0.8078, 0.4497], ["Ti", 0.7923, 0.1217, 0.6364], ["O", 0.0175, 0.0556, 0.5071], ["O", 0.6594, 0.4523, 0.3252], ["Ti", 0.1002, 0.9026, 0.354], ["O", 0.1485, 0.2064, 0.3909], ["Ti", 0.1642, 0.0593, 0.5426], ["Ti", 0.3331, 0.5862, 0.373], ["O", 0.1093, 0.5036, 0.6816], ["O", 0.5732, 0.349, 0.5087], ["O", 0.0124, 0.1014, 0.7625], ["Lu", 0.7987, 0.9472, 0.7671], ["O", 0.9067, 0.7478, 0.6535], ["O", 0.0989, 0.6479, 0.8211], ["O", 0.909, 0.4622, 0.8911], ["O", 0.3982, 0.5598, 0.3104], ["Ti", 0.5564, 0.835, 0.6747], ["O", 0.2033, 0.2121, 0.5832], ["O", 0.5556, 0.1692, 0.8509], ["O", 0.0627, 0.6916, 0.6064], ["O", 0.3823, 0.4731, 0.4143], ["Ti", 0.4688, 0.5975, 0.5955], ["O", 0.5658, 0.1257, 0.4155], ["O", 0.6206, 0.2583, 0.7275], ["Lu", 0.6905, 0.3574, 0.4101], ["O", 0.2837, 0.4674, 0.6173], ["O", 0.7751, 0.0347, 0.5679], ["Ti", 0.9937, 0.4141, 0.4918], ["O", 0.5726, 0.9986, 0.6462], ["Ti", 0.7463, 0.7002, 0.6805], ["O", 0.8108, 0.3544, 0.4918], ["O", 0.7315, 0.009, 0.8409], ["Ti", 0.9997, 0.2416, 0.7283], ["O", 0.6174, 0.6101, 0.622], ["O", 0.561, 0.1082, 0.5432], ["O", 0.9934, 0.3652, 0.7753], ["O", 0.4696, 0.2965, 0.4075], ["O", 0.9722, 0.3021, 0.4235], ["Ti", 0.9549, 0.7685, 0.5701], ["O", 0.8633, 0.5457, 0.7871], ["Ti", 0.6604, 0.2921, 0.5553], ["O", 0.6741, 0.97, 0.3746], ["O", 0.5606, 0.8584, 0.7566], ["Ti", 0.3902, 0.106, 0.4273], ["Ti", 0.5085, 0.9311, 0.557], ["O", 0.909, 0.0816, 0.3366], ["O", 0.0213, 0.812, 0.8418], ["O", 0.8592, 0.0636, 0.4445], ["Ti", 0.9228, 0.6149, 0.8576], ["Ti", 0.1051, 0.1694, 0.3139], ["Ti", 0.5235, 0.9322, 0.4234], ["O", 0.2682, 0.5697, 0.7721], ["O", 0.7791, 0.7501, 0.7582], ["O", 0.5609, 0.3863, 0.8066], ["Lu", 0.4591, 0.4202, 0.3364], ["O", 0.7256, 0.8656, 0.6752], ["Ti", 0.1323, 0.3209, 0.5886], ["Ti", 0.4443, 0.6841, 0.7953], ["O", 0.0241, 0.7455, 0.3103], ["Ti", 0.9659, 0.5107, 0.6221], ["O", 0.3032, 0.9169, 0.8442], ["Ti", 0.1485, 0.8298, 0.7965], ["O", 0.0935, 0.9425, 0.6067], ["O", 0.7783, 0.258, 0.6177], ["O", 0.4491, 0.032, 0.7528], ["O", 0.813, 0.1185, 0.7177], ["O", 0.5914, 0.912, 0.4904], ["O", 0.116, 0.7265, 0.7227], ["Ti", 0.0201, 0.5362, 0.756], ["O", 0.2004, 0.3174, 0.7206], ["Ti", 0.1369, 0.8558, 0.6681], ["O", 0.281, 0.0364, 0.3665], ["O", 0.5174, 0.7786, 0.5939], ["Ti", 0.0458, 0.6232, 0.3597], ["O", 0.9674, 0.8816, 0.4047], ["Ti", 0.8279, 0.6925, 0.4389], ["O", 0.7827, 0.276, 0.3509], ["O", 0.9931, 0.2212, 0.6428], ["O", 0.9139, 0.51, 0.295], ["Ti", 0.6991, 0.3941, 0.676], ["O", 0.6714, 0.5207, 0.7111], ["O", 0.1003, 0.5911, 0.4767], ["Lu", 0.5229, 0.9716, 0.8261], ["Ti", 0.2591, 0.4998, 0.7021], ["O", 0.7667, 0.638, 0.2356], ["Ti", 0.6817, 0.5728, 0.7988], ["O", 0.1361, 0.7771, 0.4037], ["O", 0.7616, 0.6134, 0.8677], ["O", 0.8404, 0.8369, 0.558], ["O", 0.304, 0.243, 0.297], ["O", 0.8836, 0.4645, 0.6942], ["O", 0.2933, 0.1732, 0.8111], ["O", 0.767, 0.743, 0.3421], ["Ti", 0.802, 0.895, 0.3782], ["Ti", 0.476, 0.2184, 0.7878], ["O", 0.111, 0.861, 0.5142], ["O", 0.559, 0.264, 0.6259], ["Ti", 0.4671, 0.1036, 0.6804], ["O", 0.0236, 0.4241, 0.5717], ["O", 0.2982, 0.1221, 0.4902], ["H", 0.1514, 0.3844, 0.2642], ["H", 0.8638, 0.4134, 0.3049], ["H", 0.3147, 0.1669, 0.3088], ["H", 0.7835, 0.7246, 0.2219], ["H", 0.2766, 0.8887, 0.8834], ["H", 0.786, 0.0537, 0.8739], ["H", 0.6219, 0.2454, 0.8725], ["H", 0.9596, 0.4227, 0.8756]]}, "definitions": "The barrier for holes is the channel's valence edge less the insulator's, and that for electrons is the insulator's conduction edge less the channel's. By our own rule, the glass's valence edge passes over one filled level for every 20 anions, which in oxides usually puts it 0.2 to 0.7 eV under the highest, and with nitrogen can put it further. Its conduction edge passes over up to as many empty levels that are spread over fewer than ten atoms.", "run_times": ["r²SCAN and HSE06 on the channel in our DFT code, 2 runs (3 to 12 atoms): 10 to 58 s each on 16 vCPUs (AMD EPYC).", "melt, quench and vibrations of the glass with PET-MAD, 6 runs (106 atoms): 2,123 to 3,692 s each on 4 vCPUs (AMD EPYC).", "r²SCAN relaxation of the glass in our DFT code, 6 runs (106 atoms): 221 to 497 s each on 16 vCPUs (AMD EPYC).", "levels of the glass in our DFT code, once with HSE06 and twice with dielectric-dependent PBE0, 6 runs (106 atoms): 310 to 651 s each on 16 vCPUs (AMD EPYC, Intel Xeon).", "melt and quench of the film with PET-MAD, 16 runs (133 atoms): 1,618 to 2,297 s each on 4 vCPUs (AMD EPYC).", "relaxation of the sheet on the film with PET-MAD and D3, 16 runs (169 atoms): 446 to 857 s each on 4 vCPUs (AMD EPYC).", "r²SCAN+rVV10 relaxation of the stack in our DFT code, 15 runs (169 atoms): 89 to 250 s each on 16 vCPUs (AMD EPYC).", "r²SCAN+rVV10 relaxation of the stack in our DFT code, with no result as it stopped with an error, 2 runs: 233 to 266 s each on 16 vCPUs (AMD EPYC, Intel Xeon)."]}